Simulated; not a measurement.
{"material": "amorphous Nb₆₃Si₂₄La₁₃ oxide", "nominal_atomic_percent": {"La": 4.0, "Nb": 19.38, "O": 69.23, "Si": 7.38}, "how_its_cells_were_made": "The learned potential PET-MAD-S 1.6 cooled 6 melts of about 102 atoms (starting temperature 3000 to 3900 K) at 66 to 85 K/ps, with its pressure corrected to DFT's, to 45% of their starting temperature, and then to 300 K in a few ps. VASP, in r²SCAN+rVV10 without spin, then relaxed each glass's atoms and volume at 0 K. Springs kept the hot anions from pairing. So fast a quench leaves more disorder than a real glass has, and the composition may really crystallise or unmix.", "cell": "Number 6 of 6. One cell's values scatter about the glass's.", "atoms_in_the_cell": {"La": 5, "Nb": 19, "O": 69, "Si": 7}, "structure": {"method": "A learned potential's quench, last relaxed in r²SCAN+rVV10 by our DFT code.", "cubic_cell_side_angstrom": 11.362, "positions_angstrom": {"La": [[1.24, 11.18, 10.4], [7.38, 6.51, 9.95], [8.44, 0.45, 8.35], [0.86, 5.64, 4.93], [3.09, 4.65, 9.34]], "Nb": [[8.85, 8.82, 6.56], [3.96, 1.47, 7.8], [1.56, 7.61, 2.05], [1.29, 11.1, 2.95], [10.93, 5.89, 8.07], [5.0, 6.41, 1.13], [6.75, 1.25, 2.98], [4.39, 9.73, 10.41], [10.59, 7.72, 10.7], [4.92, 7.59, 7.52], [9.27, 9.96, 3.37], [3.77, 8.81, 4.64], [6.63, 7.43, 4.69], [9.68, 6.35, 2.52], [8.04, 4.61, 4.05], [1.83, 8.35, 7.96], [3.3, 1.79, 0.74], [3.87, 1.17, 4.25], [0.46, 2.35, 7.45]], "O": [[7.19, 1.07, 1.14], [7.86, 6.7, 3.35], [5.7, 0.59, 7.42], [8.65, 3.44, 5.45], [0.19, 4.17, 6.78], [8.72, 8.56, 10.75], [2.41, 2.76, 7.7], [5.24, 9.01, 8.75], [4.66, 8.35, 0.15], [2.66, 4.9, 3.94], [9.69, 6.47, 9.49], [10.08, 8.27, 2.97], [5.01, 5.12, 2.59], [5.28, 8.13, 3.49], [8.02, 8.92, 4.51], [1.6, 9.52, 1.95], [9.87, 6.52, 0.65], [7.0, 1.74, 9.82], [0.72, 9.89, 7.36], [2.52, 2.54, 10.68], [7.35, 3.04, 7.68], [3.29, 3.29, 1.9], [0.88, 7.48, 0.27], [0.33, 1.49, 9.04], [5.72, 6.17, 8.25], [4.84, 1.04, 2.5], [9.77, 2.33, 7.54], [0.72, 5.03, 9.2], [3.47, 0.85, 6.08], [3.27, 6.96, 8.37], [3.04, 8.76, 6.53], [7.09, 2.99, 3.36], [0.33, 0.89, 6.24], [9.93, 7.35, 6.66], [5.03, 1.87, 11.34], [7.65, 10.71, 6.43], [8.72, 10.04, 1.56], [3.54, 10.47, 3.78], [10.82, 11.13, 2.99], [2.54, 9.24, 9.55], [1.61, 0.8, 1.3], [6.75, 5.51, 5.11], [4.93, 3.03, 8.69], [6.97, 4.34, 10.02], [10.15, 10.09, 5.48], [9.88, 5.41, 4.29], [4.49, 5.48, 11.04], [6.0, 10.83, 10.65], [3.44, 11.08, 0.04], [0.27, 7.76, 9.05], [4.35, 3.01, 4.27], [2.28, 7.83, 4.02], [5.27, 9.69, 5.84], [9.22, 4.94, 7.65], [2.09, 1.36, 3.74], [0.33, 6.25, 2.64], [10.81, 9.7, 11.22], [3.3, 0.27, 8.91], [1.07, 6.77, 6.98], [9.17, 9.55, 8.18], [8.7, 4.71, 2.23], [4.78, 7.14, 5.63], [6.73, 6.76, 0.8], [8.86, 11.33, 10.53], [8.12, 0.17, 3.62], [5.85, 0.64, 4.8], [7.1, 7.85, 6.6], [1.24, 10.31, 4.75], [3.14, 6.9, 1.69]], "Si": [[6.36, 0.97, 11.12], [6.11, 11.03, 6.11], [8.78, 3.53, 7.05], [0.27, 10.62, 5.99], [6.53, 3.16, 9.09], [9.16, 10.02, 11.35], [3.83, 4.15, 3.19]]}}, "density": {"method": "The volume that VASP's r²SCAN+rVV10 gave after the learned potential's quench.", "known_error": "It was 4% from the measured density (root mean square) in 45 oxide glasses and dense films.", "g_per_cm3": 4.26}, "thermal_conductivity": {"method": "Calculated by the harmonic theory of Allen and Feldman, in r²SCAN+rVV10 without spin, by our plane-wave PAW DFT code. That relaxed the cell's atoms again at its volume, to 0.003 eV/Å, and found its force constants by perturbation theory, at 500 eV and Γ. They were interpolated to 4×4×4 wavevectors, with the long-ranged forces of the Born charges. A mode's diffusivity sums its couplings to the others by the heat flux, and we gave that sum's delta function a Gaussian's standard deviation of 1.1 meV, which is four spacings of the lower half of the modes. The modes have Bose–Einstein statistics, and the structure is frozen at every temperature. Anharmonicity, the long free paths of sound waves, any electrons' heat and a film's interfaces are left out.", "known_error": "It usually reads low, and it failed its check on films. For about 55 bulk oxide glasses at room temperature, it gave a median 0.8 of the measured value, and 0.65 to 1.1 for eight in ten. About a quarter of those were measured as diffusivities, which we multiplied by our own heat capacities. For 19 oxide and nitride films the median was 0.8 too, but that range was 0.5 to 1.6, and it predicted the changes between one laboratory's films no better than assuming none. In–Zn and In–Ga–Zn oxides read 0.45 to 0.75, and no oxide of Hf or Zr could be checked. Other temperatures are nearly unchecked, and the cold values can be much lower still, as Si₃N₄'s was at 100 K.", "cautions": ["Some of these results are doubtful; see the notes after them."], "at_300_k_w_per_m_k": 0.709, "along_x_y_and_z_at_300_k_w_per_m_k": [0.711, 0.675, 0.741], "by_temperature_w_per_m_k": {"100 K": 0.368, "150 K": 0.498, "200 K": 0.591, "250 K": 0.658, "300 K": 0.709, "400 K": 0.776, "500 K": 0.816, "600 K": 0.841}, "notes_on_the_results": {"cautions": ["In this cell, some interpolated modes away from Γ are imaginary, and are left out."]}}, "dielectric_response": {"method": "Perturbation theory in r²SCAN+rVV10 by our DFT code, on a shifted 2×2×2 mesh, with the ions' part from the harmonic modes at Γ. One soft mode can dominate that part in a cell.", "known_error": "These weren't themselves checked against measurements. In 356 oxide cells both constants were a median 2% above those of a method in VASP, whose static constant erred by about 25% against measured oxides. That one was 1.6 to 1.8 times too high for five of nine films with much La or Zr, and only 0.4 to 0.6 of the four highest measured constants, those of Nb₂O₅, SrTa₂O₆, LaLuO₃ and a bismuth borate.", "electronic_dielectric_constant": 3.95, "static_dielectric_constant": 20.3, "mean_born_charges_e": {"La": 4.42, "Nb": 5.89, "O": -2.34, "Si": 3.89}}, "run_times": ["r²SCAN+rVV10 relaxation, perturbation theory with a field and Allen–Feldman sums in our DFT code (100 atoms): 550 s on 16 vCPUs (AMD EPYC)."]}